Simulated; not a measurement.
{"formula": "BaGeWO6", "space_group": "P-31c", "property": "elastic stiffness", "method": {"name": "r²SCAN, from the stresses under strains of about 1% with the atoms relaxed, at 0 K", "program": "dft", "known_error": "In our tests of r²SCAN on semiconductors and insulators without moments, the bulk modulus was typically 6% from the measured one (167 crystals), and the shear modulus 4%, mostly too high (57)."}, "notes": ["The constants are the independent ones, in Voigt's notation, with x along a and y in the plane of a and b.", "The first three moduli are a polycrystal's, as Hill's means of Reuss's and Voigt's bounds, and they give the sound speeds and the Debye temperature. The hydrostatic bulk modulus is a single crystal's, in the limit of zero pressure. The minimum conductivity is Cahill's estimate of what vibrations alone would carry in the same solid fully disordered, at high temperature, and isn't the crystal's.", "An elastically stable crystal can still have unstable vibrations.", "The values leave out spin–orbit coupling.", "The remaining notes are on the crystal's structure and ground state.", "The gap in r²SCAN is typically 20 to 30% too narrow, by our tests."], "values": {"bulk_modulus_GPa": 104, "shear_modulus_GPa": 42.5, "young_modulus_GPa": 112, "poisson_ratio": 0.32, "elastically_stable": true, "elastic_constants_GPa": {"C11": 229, "C12": 115, "C13": 55.2, "C33": 115, "C44": 34.7, "C15": 20.1}, "density_g_per_cm3": 6.21, "hydrostatic_bulk_modulus_GPa": 94.9, "bulk_modulus_bounds_GPa": [94.9, 114], "shear_modulus_bounds_GPa": [36.5, 48.5], "universal_anisotropy_index": 1.8, "bulk_over_shear_modulus": 2.45, "young_moduli_along_x_y_z_GPa": [138, 138, 97.6], "linear_compressibilities_along_x_y_z_per_TPa": [1.79, 1.79, 6.96], "longitudinal_sound_speed_km_per_s": 5.09, "transverse_sound_speed_km_per_s": 2.62, "mean_sound_speed_km_per_s": 2.93, "debye_temperature_K": 357, "minimum_lattice_thermal_conductivity_W_per_m_K": 0.96}, "structure": {"cell": {"a": 5.139, "c": 11.452}, "sites": [["Ba", "2b", 0, 0, 0], ["Ge", "2c", "1/3", "2/3", 0.25], ["W", "2d", "2/3", "1/3", 0.25], ["O", "12i", 0.0031, 0.3982, 0.1556]], "relaxed_in": "r²SCAN", "starting_structure": "a calculated one from the Alexandria database"}, "ground_state": {"method": "r²SCAN", "program": "dft", "energy_above_hull_meV_per_atom": 82, "magnetic_order": "none"}, "run_times": {"this_property": ["r²SCAN relaxation in a fixed cell for the elastic constants, 5 runs (18 atoms, 75 k-points): from 9 s (2 steps) to 16 s (6 steps) on 16 vCPUs (AMD EPYC), summing to 72 s."]}}